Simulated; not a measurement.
{"formula": "Pb6(Te2O6)(TeO3)2Br4", "space_group": "C2/m", "property": "band gap", "method": {"name": "HSE06, without phonons or spin–orbit coupling, but for the values that name the coupling", "program": "dft", "known_error": "In our tests on ten halides of Tl or Pb, HSE06 without spin–orbit coupling missed the measured gap by 0.3 eV on average, either way."}, "notes": ["HSE06's band edges were sought on its k-mesh, at points where the ground state's bands lie at or near their edges, and where its own levels pointed to a narrower gap. So a place that symmetry doesn't fix is usually taken from those bands, and is only rough.", "The change that spin–orbit coupling makes to the gap is from HSE06 made self-consistent with it.", "In our tests on five halides of Tl or Pb, HSE06's gap with the coupling was 0.4 to 1.0 eV narrower than the measured one.", "Coordinates of k are in the reciprocal axes of the conventional cell."], "values": {"band_gap_eV": 3.6, "gap_type": "indirect, but nearly direct", "valence_top_at": "near k = (0.06, 0, 0.27)", "conduction_bottom_at": "zone-boundary point k = (0, 0, 0.5)", "least_direct_gap_eV": 3.61, "least_direct_gap_at": "zone-boundary point k = (0, 0, 0.5)", "band_gap_with_spin_orbit_eV": 3.41, "least_direct_gap_with_spin_orbit_eV": 3.42}, "structure": {"cell": {"a": 17.074, "b": 5.701, "c": 11.133, "beta": 105.06}, "sites": [["Pb", "4i", 0.0253, 0, 0.2002], ["Pb", "4i", 0.2572, 0, 0.208], ["Pb", "4i", 0.3349, 0, 0.6112], ["Te", "4i", 0.1307, 0, 0.5823], ["Te", "4i", 0.3996, 0, 0.9484], ["Br", "4i", 0.182, 0, 0.8989], ["Br", "4i", 0.461, 0, 0.3074], ["O", "4g", 0, 0.287, 0], ["O", "4i", 0.1158, 0, 0.4102], ["O", "8j", 0.1313, 0.2688, 0.184], ["O", "8j", 0.2105, 0.2375, 0.6131]], "relaxed_in": "r²SCAN", "starting_structure": "a measured one from the Crystallography Open Database"}, "ground_state": {"method": "r²SCAN", "program": "dft", "energy_above_hull_meV_per_atom": 0, "band_gap_eV": 3.03, "band_gap_with_spin_orbit_eV": 2.84, "magnetic_order": "none"}, "notes_on_the_results": {"notes": ["At their nearest, the two edges' k-points lie 0.13 Å⁻¹ apart."]}, "run_times": {"this_property": ["HSE06 single point with band energies, 2 runs (26 atoms): 23 s (9 k-points, bands at 2 k-points) and 54 s (15 k-points, bands at 9 k-points) on 16 vCPUs (AMD EPYC).", "HSE06+SOC single point with band energies (26 atoms, 9 k-points, bands at 2 k-points): 1.9 min on 32 vCPUs (AMD EPYC).", "Together these used 83 vCPU-minutes."]}}